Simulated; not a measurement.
{"formula": "NaFe2(SO3)2(OH)·H2O", "space_group": "P-1", "property": "band gap", "method": {"name": "HSE06, without phonons or spin–orbit coupling", "program": "dft", "known_error": "In our tests on 44 magnetic insulators of 3d metals, HSE06 missed the measured gap, mostly an edge of absorption, by 0.7 eV on average, and was usually too wide."}, "notes": ["The least direct gap is taken within one spin.", "Excitations within a partly filled d shell can absorb light far below this gap.", "Coordinates of k are in the reciprocal axes of the conventional cell.", "The remaining notes are on the crystal's structure and ground state.", "r²SCAN+U+rVV10 can choose the wrong magnetic order, or give one to a crystal that really has none."], "caution": "The crystal's structure or ground state is in some doubt; see the notes after the results.", "structure": {"cell": {"a": 6.304, "b": 7.754, "c": 8.967, "alpha": 101.59, "beta": 109.39, "gamma": 111.32}, "sites": [["Na", "2i", 0.0756, 0.1849, 0.4177], ["Fe", "1a", 0, 0, 0], ["Fe", "1d", 0.5, 0, 0], ["Fe", "2i", 0.3156, 0.8302, 0.309], ["H", "2i", 0.0574, 0.5567, 0.7694], ["H", "2i", 0.1056, 0.7124, 0.9924], ["H", "2i", 0.1948, 0.4449, 0.233], ["S", "2i", 0.2563, 0.2546, 0.8005], ["S", "2i", 0.4323, 0.6897, 0.6474], ["O", "2i", 0.0118, 0.8373, 0.3482], ["O", "2i", 0.0831, 0.5063, 0.2026], ["O", "2i", 0.2032, 0.8518, 0.0683], ["O", "2i", 0.2351, 0.0771, 0.8624], ["O", "2i", 0.2907, 0.2571, 0.2421], ["O", "2i", 0.3208, 0.7345, 0.7694], ["O", "2i", 0.4166, 0.2591, 0.7055], ["O", "2i", 0.4592, 0.8535, 0.5706]], "relaxed_in": "r²SCAN+U+rVV10 (U = 2.5 eV on Fe)", "starting_structure": "a calculated one from the Materials Project"}, "values": {"band_gap_eV": 3.49, "gap_type": "between opposite spins", "valence_top_at": "zone-boundary point k = (0, 0.5, −0.5)", "conduction_bottom_at": "zone-boundary point k = (0, 0.5, −0.5)", "least_direct_gap_eV": 3.8, "least_direct_gap_at": "zone-boundary point k = (0, 0.5, −0.5)", "sizes_of_the_largest_moments_within_atomic_spheres_μB": {"Fe": 3.48}}, "ground_state": {"method": "r²SCAN+U+rVV10", "program": "dft", "energy_above_hull_meV_per_atom": 73, "band_gap_eV": 2.91, "magnetic_order": "ferrimagnetic"}, "notes_on_the_results": {"notes": ["The valence top is in the spin of the positive moments, and the conduction bottom in the other.", "The remaining notes are on the crystal's structure and ground state.", "One compound that might be among its lowest competing phases, Fe₇S₈ (from the Materials Project, space group P3_121, with 45 atoms in its primitive cell), went uncalculated, so the energy above the hull may be too low.", "Its opposed Fe moments are equal, as in an antiferromagnet, and it counts as ferrimagnetic only because no symmetry relates their sites."]}, "run_times": {"this_property": ["HSE06 single point with band energies (32 atoms, 24 k-points, bands at 4 k-points, spin-polarised): 2.3 min on 16 vCPUs (AMD EPYC)."]}}